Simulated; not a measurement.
{"formula": "PrRh2Sn4", "space_group": "Pnma", "property": "electric field gradients and quadrupole couplings", "method": {"name": "r²SCAN", "program": "our DFT code", "known_error": "In our tests on 74 crystals, 83 quadrupole couplings of various elements lay typically 10% from the measured ones, and within 25% four times in five, though small ones can be far off."}, "notes": ["The gradients are for atoms at rest. Vzz is the tensor's principal value of largest size. A site's number counts its element's sites in the structure's order.", "Spin–orbit coupling is left out, which can move the gradients at and beside Sn. In our tests it moved some heavy elements' by next to nothing, and Bi's in Bi₂Se₃ by over half.", "In our tests on five metals of lanthanides with 4f in the core, each relaxed in both codes, our DFT code's and VASP's gradients at atoms other than the lanthanide and Pt differed by up to a quarter, and small ones and their asymmetries by more.", "The remaining notes are on the crystal's structure and ground state.", "Pr is calculated as trivalent, with its 4f electrons held in the core, so their moment and levels are left out. Its PAW file is pslibrary's, regenerated with an added f projector that was set by agreement with VASP.", "The ground state's values with spin–orbit coupling are our DFT code's without it, plus the changes that VASP finds in r²SCAN, since our DFT code can't add it with our PAW files that hold 4f electrons in the core."], "caution": "Some of these results are doubtful; see the notes after them.", "values": {"sites": {"Pr": {"Vzz_1e21_V_per_m2": null}, "Rh1": {"Vzz_1e21_V_per_m2": 1.88, "asymmetry": 0.98}, "Rh2": {"Vzz_1e21_V_per_m2": 2.37, "asymmetry": 0.99}, "Sn1": {"Vzz_1e21_V_per_m2": -8.13, "asymmetry": 0.05}, "Sn2": {"Vzz_1e21_V_per_m2": 15.2, "asymmetry": 0.23}, "Sn3": {"Vzz_1e21_V_per_m2": 7.81, "asymmetry": 0.15}, "Sn4": {"Vzz_1e21_V_per_m2": 16.2, "asymmetry": 0.26}}}, "structure": {"cell": {"a": 18.576, "b": 4.497, "c": 7.222}, "sites": [["Pr", "4c", 0.1417, 0.25, 0.0004], ["Rh", "4c", 0.2121, 0.25, 0.5154], ["Rh", "4c", 0.4662, 0.25, 0.7529], ["Sn", "4c", 0.067, 0.25, 0.4773], ["Sn", "4c", 0.3038, 0.25, 0.2214], ["Sn", "4c", 0.3187, 0.25, 0.8031], ["Sn", "4c", 0.4687, 0.25, 0.3678]], "relaxed_in": "r²SCAN", "starting_structure": "a calculated one from the Materials Project"}, "ground_state": {"method": "r²SCAN", "program": "our DFT code", "energy_above_hull_meV_per_atom": 0, "magnetic_order_without_4f_moments": "none"}, "notes_on_the_results": {"notes": ["In 10²¹ V/m², Vzz comes out as +5.76 (asymmetry 0.35) at Pr. That isn't given as a value, since the 4f electrons are frozen as a round shell, which leaves out their own gradient.", "At Rh1, a coarser mesh of k-points changes the gradient by 9%.", "At Rh2, a coarser mesh of k-points changes the gradient by 11%.", "By Löwdin's projections, Rh1's d orbitals hold 8.50 electrons, and dxy + dx²−y² − (dxz + dyz)/2 − dz² is +0.03, with z along the axis of Vzz; Rh2's d orbitals hold 8.49 electrons, and dxy + dx²−y² − (dxz + dyz)/2 − dz² is +0.05, with z along the axis of Vzz. These counts move charge from anions to cations, so they compare only between sites with like neighbours, and to about 0.03 electron. A positive imbalance makes Vzz more positive, but uneven p orbitals, which aren't counted, often outweigh it.", "At Sn1, Sn2, Sn3 and Sn4, a coarser mesh of k-points may change the gradient by up to a quarter, or by 0.04 × 10²¹ V/m² where it is small.", "Where the asymmetry is near 1, Vzz's sign and axis say little."]}, "run_times": {"this_property": ["Our DFT code, r²SCAN single point with electric field gradients, 2 runs (28 atoms): 28 s (100 k-points) and 45 s (160 k-points) on 16 vCPUs (Intel Xeon).", "Our DFT code, r²SCAN single point (28 atoms, 160 k-points): 33 s on 16 vCPUs (AMD EPYC).", "Together these used 28 vCPU-minutes."]}}